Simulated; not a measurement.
{"formula": "KSiSe3", "space_group": "P-1", "property": "band gap", "method": {"name": "HSE06, without phonons or spin–orbit coupling, but for the values that name the coupling", "program": "dft", "known_error": "In our tests on 150 semiconductors to which it gave 1 to 4 eV, HSE06 missed the measured gap by 0.3 eV on average, and was up to about 1 eV too narrow in ionic ones."}, "notes": ["HSE06's band edges were sought on its k-mesh, at points where the ground state's bands lie at or near their edges, and where its own levels pointed to a narrower gap. So a place that symmetry doesn't fix is usually taken from those bands, and is only rough.", "Coordinates of k are in the reciprocal axes of the conventional cell."], "values": {"band_gap_eV": 2.34, "gap_type": "indirect", "valence_top_at": "zone-boundary point k = (0.5, 0, −0.5)", "conduction_bottom_at": "near k = (0, 0.13, 0.08)", "least_direct_gap_eV": 2.5, "least_direct_gap_at": "zone-boundary point k = (0, 0, 0.5)", "band_gap_with_spin_orbit_eV": 2.33}, "structure": {"cell": {"a": 6.721, "b": 7.188, "c": 7.106, "alpha": 104.71, "beta": 101.94, "gamma": 114.8}, "sites": [["K", "2i", 0.2232, 0.3396, 0.1893], ["Si", "2i", 0.1461, 0.8871, 0.4382], ["Se", "2i", 0.1995, 0.6647, 0.6042], ["Se", "2i", 0.2515, 0.224, 0.6883], ["Se", "2i", 0.2915, 0.8952, 0.1882]], "relaxed_in": "r²SCAN+rVV10", "starting_structure": "a calculated one from the Alexandria database"}, "ground_state": {"method": "r²SCAN+rVV10", "program": "dft", "energy_above_hull_meV_per_atom": 31, "band_gap_eV": 1.8, "magnetic_order": "none"}, "notes_on_the_results": {"notes": ["The gap with spin–orbit coupling is HSE06's, less the 0.01 eV that the coupling takes from the gap in r²SCAN on this structure."]}, "run_times": {"this_property": ["HSE06 single point with band energies (10 atoms, 36 k-points, bands at 11 k-points): 21 s on 16 vCPUs (Intel Xeon).", "r²SCAN single point (10 atoms, 36 k-points): 12 s on 4 vCPUs (Intel Xeon).", "r²SCAN single point (10 atoms, 150 k-points): 12 s on 16 vCPUs (Intel Xeon).", "r²SCAN single point with band energies, 2 runs (10 atoms, 36 k-points): 12 s (bands at 76 k-points) and 24 s (bands at 156 k-points) on 16 vCPUs (Intel Xeon).", "r²SCAN single point with band energies (10 atoms, 36 k-points, bands at 30 k-points): 17 s on 4 vCPUs (Intel Xeon).", "r²SCAN+SOC single point with band energies (10 atoms, 36 k-points, with a search for the band edges over many further k-points): 18 s on 16 vCPUs (Intel Xeon).", "Together these used 25 vCPU-minutes.", "Of these, the runs added for a study of the band edges with spin–orbit coupling (methods run: r²SCAN, r²SCAN+SOC) used 20 vCPU-minutes.", "A calculation may also rest on runs that weren't added for it."]}}